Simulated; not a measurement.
{"formula": "GdNpSe4", "space_group": "Imm2", "property": "electric field gradients and quadrupole couplings", "method": {"name": "r²SCAN+rVV10", "program": "dft", "known_error": "These runs use the DFT code's usual PAW data, as the ground state did."}, "notes": ["The gradients are for atoms at rest. Vzz is the tensor's principal value of largest size. A coupling is the size of eQVzz/h, for the isotope's tabulated quadrupole moment Q (Stone, IAEA, INDC(NDS)-0833, 2021). A site's number counts its element's sites in the structure's order.", "Spin–orbit coupling is left out, which can move the gradients at and beside Gd and Np. In our tests it moved some heavy elements' by next to nothing, and Bi's in Bi₂Se₃ by over half.", "The gradient at Gd is less sure than the known error says: in our tests on three metals, Gd's was 0.4 to 1.6 times the measured one.", "The gradients are those of the magnetic state, whose order, uneven filling of the orbitals or slight distortion can give a site a gradient or an asymmetry that the structure's symmetry forbids. Where it makes a site's atoms differ, the largest is given. An NQR line leaves out the hyperfine field of that order, which would split it.", "The remaining notes are on the crystal's structure and ground state.", "A partly filled 5f shell has several states in r²SCAN, and a calculation can end in one that is up to 0.1 eV per atom above the lowest, with another gap and another ranking of the magnetic orders.", "The ground state's moments on neptunium are the spins alone, without the orbital moments that spin–orbit coupling brings. The real moments on neptunium, and their order, may be quite different, or they may vanish.", "r²SCAN puts the filled 5f levels of neptunium too high and the empty ones too low, which can close a gap.", "r²SCAN+rVV10 can give a metal moments that are too large, or that the real one lacks, and can choose the wrong order."], "caution": "Some of these results are doubtful; see the notes after them.", "structure": {"cell": {"a": 4.055, "b": 5.525, "c": 13.352}, "sites": [["Gd", "2a", 0, 0, 0], ["Np", "2a", 0, 0, 0.2846], ["Se", "2b", 0, 0.5, 0.3503], ["Se", "2b", 0, 0.5, 0.9349], ["Se", "4d", 0, 0.2525, 0.645]], "relaxed_in": "r²SCAN+rVV10", "starting_structure": "a calculated one, made by putting other elements into a structure from the Materials Project or the Crystallography Open Database and relaxing it with the learned potential PET-OMat"}, "values": {"sites": {"Gd": {"Vzz_1e21_V_per_m2": -2.32, "asymmetry": 0.26, "Vzz_axis": "at 83° to its shortest bond (to Se)", "isotope": "155Gd", "quadrupole_coupling_size_MHz": 71.2, "highest_NQR_line_MHz": 36.0}, "Np": {"Vzz_1e21_V_per_m2": null}, "Se1": {"Vzz_1e21_V_per_m2": -4.26, "asymmetry": 0.34}, "Se2": {"Vzz_1e21_V_per_m2": -2.69, "asymmetry": 0.36}, "Se3": {"Vzz_1e21_V_per_m2": 40.5, "asymmetry": 0.11}}}, "ground_state": {"method": "r²SCAN+rVV10", "program": "dft", "energy_above_hull_meV_per_atom": 33, "magnetic_order": "antiferromagnetic", "kind_of_order_is_decided_in_this_method": false}, "notes_on_the_results": {"notes": ["In 10²¹ V/m², Vzz comes out as +7.82 (asymmetry 0.46) at Np. That isn't given as a value, since the f shell may be partly filled, and this calculation can't be relied on for which of its orbitals are filled.", "At Se1, Se2 and Se3, a coarser mesh of k-points may change the gradient by up to a quarter, or by 0.04 × 10²¹ V/m² where it is small.", "The remaining notes are on the crystal's structure and ground state.", "In its magnetic order, a distortion strains the crystal by up to 0.4% and shifts atoms by up to 0.02 Å, which is averaged out in the structure that is given."]}, "run_times": {"this_property": ["r²SCAN+rVV10 single point with electric field gradients (12 atoms, 720 k-points, spin-polarised): 2.8 min on 16 vCPUs (Intel Xeon).", "r²SCAN+rVV10 single point with electric field gradients on a coarser k-mesh as a check (12 atoms, 288 k-points, spin-polarised): 5.0 min on 16 vCPUs (Intel Xeon).", "Together these used 2.1 vCPU-hours."]}}